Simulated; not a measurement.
{"formula": "Mg2Sn2As3P", "space_group": "C2", "property": "point defect", "of": {"defect": "As on P's site"}, "method": {"name": "DD-RSH-CAM supercell at one k-point, with the atoms held where r²SCAN+rVV10 left them after a search in PBEsol, and corrected for its size", "program": "VASP 6.6.1, with our DFT code for the band gap and the permittivities, and pydefect 0.10.1 for the correction", "known_error": "This sort of defect wasn't checked systematically, but donors' levels deeper than 0.1 eV were 0.4 eV from measured ones on average, and anion vacancies' 0.2 eV."}, "notes": ["Charges from +2 to −2 were calculated, in a supercell of 48 atoms whose images lie 11.2 Å apart. There, at one mean-value k-point, away from Γ, VASP relaxed 15 defect structures with PBEsol, and then, with r²SCAN+rVV10, the best at each charge that the defect held. A relaxation stops, often at its first step in the second functional, once it is predicted to gain under 4 meV more in the first or 8 meV in the second, and that gain is counted. One that runs out of steps may have up to 50 meV left. The size correction (after Kumagai and Oba) uses a static permittivity of 11.3 to 12.2 by axis.", "An electron that might trap itself beside it wasn't sought. Only the nearest neighbours are listed, so longer bonds may be left out.", "The remaining notes are on the crystal's structure and ground state.", "The gap in r²SCAN+rVV10 is typically 20 to 30% too narrow, by our tests."], "structure": {"cell": {"a": 13.186, "b": 6.044, "c": 6.004, "beta": 116.86}, "sites": [["Mg", "4c", 0.121, 0, 0.8629], ["Sn", "4c", 0.1242, 0.5105, 0.3777], ["As", "2a", 0, 0.2578, 0], ["As", "4c", 0.2502, 0.2579, 0.7533], ["P", "2b", 0, 0.7493, 0.5]], "relaxed_in": "r²SCAN+rVV10", "starting_structure": "a calculated one from the Open Quantum Materials Database"}, "values": {"host_band_gap_eV": 1.64, "stable_charges": [0], "transition_levels": []}, "ground_state": {"method": "r²SCAN+rVV10", "program": "our DFT code", "energy_above_hull_meV_per_atom": 2, "magnetic_order": "none"}, "notes_on_the_results": {"notes": ["VASP then ran DD-RSH-CAM on one of the defect's structures and on the perfect cell, with the atoms held. Those are the states that were stable in r²SCAN or might become so, and the hybrid hasn't tested any other charge. The valence-band top is the perfect cell's highest level, moved by r²SCAN's step from its k-point to the true top, and the gap of 1.6 eV is DD-RSH-CAM's by our DFT code. These values leave out spin–orbit coupling, which narrows the ground state's gap by 0.05 eV. DD-RSH-CAM's share of exact exchange falls from 100% at short range to 11% at long range, which is the inverse of the crystal's electronic permittivity, and is half way between at 0.4 Å.", "The defect is neutral at every Fermi level, with no level found in the gap. No positive state was found to be stable in the gap. No negative state was found to be stable in the gap.", "Counting from the valence-band top, the study from r²SCAN+rVV10's energies, in HSE06's gap of 1.5 eV, has no level in the gap.", "At a charge of 0, it has 2 Mg at 2.60 Å and 2 Sn at 2.60 Å, where P had 2 Sn at 2.53 Å and 2 Mg at 2.54 Å."]}, "run_times": {"this_property": ["Our DFT code, r²SCAN DFPT permittivity and Born charges with their ground state (8 atoms, 120 k-points, 8×8×8 k-mesh for the density and further k-points of its own for the field's response): 5.4 min on 16 vCPUs (Intel Xeon).", "Our DFT code, RPA@r²SCAN dielectric matrix at one q-point with its ground state (8 atoms, 4 k-points, 890 empty bands, 150 eV screening cutoff): 21 s on 16 vCPUs (AMD EPYC).", "Our DFT code, DD-RSH-CAM single point (8 atoms, 75 k-points): 1.8 min on 16 vCPUs (AMD EPYC).", "Our DFT code, DD-RSH-CAM's screened stand-in single point with band energies (8 atoms, 75 k-points, bands at 3 k-points): 2.5 min on 16 vCPUs (AMD EPYC).", "Our DFT code, r²SCAN single point, 2 runs (8 atoms): 10 s (50 k-points) and 17 s (200 k-points) on 4 vCPUs (AMD EPYC).", "Our DFT code, r²SCAN single point with band energies, 3 runs (8 atoms): from 8 s (50 k-points, bands at 5 k-points) to 20 s (50 k-points, bands at 106 k-points) on 4 vCPUs (AMD EPYC), summing to 47 s.", "Our DFT code, HSE06 single point with band energies (8 atoms, 75 k-points, bands at 3 k-points): 2.0 min on 16 vCPUs (AMD EPYC).", "Our DFT code, r²SCAN DFPT Γ-point phonons, permittivity and Born charges with their ground state (8 atoms, 120 k-points, 8×8×8 k-mesh for the density and further k-points of its own for the field's response): 2.8 min on 16 vCPUs (AMD EPYC).", "pydefect, finite-size charge corrections, 13 runs: 2 to 3 s each on 4 vCPUs (AMD EPYC), summing to 32 s.", "Its runs, timed or not, include those on the perfect crystal, and the semilocal search for the defect's structures."]}}